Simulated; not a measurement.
{"formula": "BaIrZnGa2", "space_group": "P4/mmm", "property": "optical response and colour of a metal", "method": {"name": "r²SCAN", "program": "dft", "known_error": "In our tests on 21 metals, its reflectance near 633 nm missed the measured one by 4 percentage points in the median, but by 19 to 28 in copper, TiN and AuAl₂, and in an earlier test by 38 in VN."}, "notes": ["The spectrum is that of independent particles, without local fields or spin–orbit coupling. The free electrons' damping isn't calculated, but taken as 0.1 eV. The transitions between bands are smeared by 0.1 eV, and their lifetimes, which would smooth peaks and dips, are left out.", "A reflectance is a flat surface's at normal incidence, and the colour is that of its mirror reflection in daylight. They and ε are means over polarisations. The film is free-standing and has that mean ε, and the sunlight is AM1.5G. The sphere is far smaller than the wavelength, and a value for a range is a mean over photon energy.", "The lowest plasmon is taken as the first energy at which ε₁ rises through zero with an ε₂ under 2, or under 5 if that zero is sharp. The strongest peak of energy loss can lie far higher."], "values": {"unscreened_plasma_energy_of_free_electrons_eV": 2.92, "polarisation_of_plasmon_and_onset": "none, as they are those of the mean ε", "lowest_plasmon_eV": 0.67, "interband_onset_eV": 0.65, "width_of_clear_window_above_plasmon_eV": 0.0, "reflectance_percent": {"450 nm": 45, "550 nm": 43, "633 nm": 41, "650 nm": 42}, "permittivity_at_633_nm": {"ε1": 12, "ε2": 12}, "interband_ε2": {"0.5 eV": 0.44, "0.75 eV": 1.8, "1 eV": 4.7, "1.25 eV": 8.3, "1.5 eV": 9.9, "2 eV": 12, "3 eV": 18, "5 eV": 8.4}, "colour_CIELAB": {"L*": 71, "a*": -1, "b*": -3, "C*": 3}, "sunlight_absorbed_by_an_opaque_piece_percent": 59, "daylight_through_a_10_nm_film_percent": 28, "width_of_hyperbolic_range_eV": 0.0, "absorption_of_a_small_sphere_in_water_um2_per_um3": {"400 to 700 nm": 9.5, "700 to 1350 nm": 3.6}, "mean_interband_ε2_from_800_to_2500_nm": 5.2}, "structure": {"cell": {"a": 4.811, "c": 4.924}, "sites": [["Ba", "1a", 0, 0, 0], ["Ir", "1d", 0.5, 0.5, 0.5], ["Zn", "1c", 0.5, 0.5, 0], ["Ga", "2e", 0, 0.5, 0.5]], "relaxed_in": "r²SCAN", "starting_structure": "a calculated one from the Open Quantum Materials Database"}, "ground_state": {"method": "r²SCAN", "program": "dft", "energy_above_hull_meV_per_atom": 0, "magnetic_order": "none"}, "notes_on_the_results": {"notes": ["With the transitions between bands, the lowest plasmon lies at 0.67 eV, where the mean ε₁ rises through zero and ε₂, with the free electrons' part, is 3.9. With such a loss a zero counts only if its width is under a fifth of its energy, and this one's width is 0.12 eV, which depends on the assumed damping.", "Up to 8 eV, the mean ε₂ of the transitions between bands has local peaks of 19 at 3.2 eV and 11 at 4.7 eV. It first reaches 1 at 0.65 eV. It is over 1 at the plasmon, so no clear window, in which it would stay under 1, opens there.", "At 633 nm, depending on the polarisation, it reflects 43% across c and 38% along c, a contrast of 5 points.", "Between 0.5 and 5 eV, a small sphere of it in water absorbs with its most prominent peak at 0.62 eV, where its cross-section for each volume is 15 μm² per μm³ and ε is −3.4 + 4.3i for the polarisation that absorbs most. By 5 eV that cross-section has risen further, to 63. The sphere's plasmon needs ε₁ near −3.5 and a small ε₂.", "From 3.84 eV to 4.39 eV, ε₁ is negative for one polarisation and positive for another, and that is the widest of several such stretches. But to count as hyperbolic it has to be larger in size than ε₂ in both, and no such range is 0.05 eV wide. Within that stretch it comes nearest at 4.14 eV, where ε is −1.7 + 8.5i across c and 1.6 + 8.3i along c."]}, "run_times": {"this_property": ["r²SCAN single point with independent-particle optics (5 atoms, 588 k-points, 43 empty bands): 10 min on 4 vCPUs (AMD EPYC)."]}}